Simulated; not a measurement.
{"formula": "MgCoP", "space_group": "Pnma", "property": "electric field gradients and quadrupole couplings", "method": {"name": "r²SCAN", "program": "dft", "known_error": "In our tests on 74 crystals, none a known magnet or with a U, 83 quadrupole couplings lay typically 10% from the measured ones, but small ones can be far off, and in four salts with nearly degenerate d orbitals Fe's Mössbauer splittings were mostly 1.6 to 3 times too large."}, "notes": ["The gradients are for atoms at rest. Vzz is the tensor's principal value of largest size. A coupling is the size of eQVzz/h, for the isotope's tabulated quadrupole moment Q (Stone, IAEA, INDC(NDS)-0833, 2021).", "The gradients are those of the magnetic state, whose order, uneven filling of the orbitals or slight distortion can give a site a gradient or an asymmetry that the structure's symmetry forbids. Where it makes a site's atoms differ, the largest is given. An NQR line leaves out the hyperfine field of that order, which would split it.", "The remaining notes are on the crystal's structure and ground state.", "r²SCAN puts the magnetic metals Cr, Fe and Co too low in energy beside many of their compounds, so one that has been made can seem unstable, most of all where that element is among its competing phases.", "r²SCAN can give a metal moments that are too large, or that the real one lacks, and can choose the wrong order."], "caution": "Some of these results are doubtful; see the notes after them.", "structure": {"cell": {"a": 6.211, "b": 3.77, "c": 6.654}, "sites": [["Mg", "4c", 0.0074, 0.25, 0.1796], ["Co", "4c", 0.1477, 0.25, 0.5591], ["P", "4c", 0.2904, 0.25, 0.881]], "relaxed_in": "r²SCAN", "starting_structure": "a calculated one from the Open Quantum Materials Database"}, "values": {"sites": {"Mg": {"Vzz_1e21_V_per_m2": -0.73, "asymmetry": 0.33, "isotope": "25Mg", "quadrupole_coupling_size_MHz": 3.52, "highest_NQR_line_MHz": 1.03}, "Co": {"Vzz_1e21_V_per_m2": 5.21, "asymmetry": 0.7, "Vzz_axis": "towards a neighbouring P", "isotope": "59Co", "quadrupole_coupling_size_MHz": 52.9, "highest_NQR_line_MHz": 10.7}, "P": {"Vzz_1e21_V_per_m2": 2.18, "asymmetry": 0.46}}}, "ground_state": {"method": "r²SCAN", "program": "dft", "energy_above_hull_meV_per_atom": 53, "magnetic_order": "antiferromagnetic"}, "notes_on_the_results": {"notes": ["By Löwdin's projections, Co's d orbitals hold 8.13 electrons, and dxy + dx²−y² − (dxz + dyz)/2 − dz² is +0.17, with z along the axis of Vzz. These counts move charge from anions to cations, so they compare only between sites with like neighbours, and to about 0.03 electron. A positive imbalance makes Vzz more positive, but uneven p orbitals, which aren't counted, often outweigh it.", "At Mg and P, a coarser mesh of k-points may change the gradient by up to a quarter, or by 0.04 × 10²¹ V/m² where it is small."]}, "run_times": {"this_property": ["r²SCAN single point with electric field gradients, 2 runs (12 atoms, spin-polarised): 65 s (600 k-points) and 2.2 min (1,176 k-points) on 16 vCPUs (AMD EPYC).", "r²SCAN single point (12 atoms, 600 k-points, spin-polarised): 57 s on 16 vCPUs (AMD EPYC).", "Together these used 67 vCPU-minutes."]}}